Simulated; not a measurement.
{"formula": "RbNaZrS3", "space_group": "C2/c", "property": "electric field gradients and quadrupole couplings", "method": {"name": "r²SCAN+rVV10", "program": "dft", "known_error": "In our tests on 74 crystals, 83 quadrupole couplings of various elements lay typically 10% from the measured ones, and within 25% four times in five, though small ones can be far off."}, "notes": ["The gradients are for atoms at rest. Vzz is the tensor's principal value of largest size. A coupling is the size of eQVzz/h, for the isotope's tabulated quadrupole moment Q (Stone, IAEA, INDC(NDS)-0833, 2021). A site's number counts its element's sites in the structure's order.", "The remaining notes are on the crystal's structure and ground state.", "The gap in r²SCAN+rVV10 is typically 20 to 30% too narrow, by our tests."], "caution": "Some of these results are doubtful; see the notes after them.", "values": {"sites": {"Rb": {"Vzz_1e21_V_per_m2": 2.8, "asymmetry": 0.64, "isotope": "87Rb", "quadrupole_coupling_size_MHz": 9.05, "highest_NQR_line_MHz": 4.82}, "Na": {"Vzz_1e21_V_per_m2": -0.29, "asymmetry": 0.66, "Vzz_axis": "along b (towards a neighbouring S)", "isotope": "23Na", "quadrupole_coupling_size_MHz": 0.727, "highest_NQR_line_MHz": 0.389}, "Zr": {"Vzz_1e21_V_per_m2": -2.7, "asymmetry": 0.97, "isotope": "91Zr", "quadrupole_coupling_size_MHz": 11.5, "highest_NQR_line_MHz": 3.06}, "S1": {"Vzz_1e21_V_per_m2": 1.63, "asymmetry": 0.34, "isotope": "33S", "quadrupole_coupling_size_MHz": 2.73, "highest_NQR_line_MHz": 1.39}, "S2": {"Vzz_1e21_V_per_m2": 0.7, "asymmetry": 0.74, "isotope": "33S", "quadrupole_coupling_size_MHz": 1.18, "highest_NQR_line_MHz": 0.641}}}, "structure": {"cell": {"a": 7.032, "b": 13.678, "c": 6.835, "beta": 101.37}, "sites": [["Rb", "4e", 0, 0.2437, 0.25], ["Na", "4e", 0, 0.9249, 0.25], ["Zr", "4e", 0, 0.5544, 0.25], ["S", "4e", 0, 0.727, 0.25], ["S", "8f", 0.2329, 0.4599, 0.5011]], "relaxed_in": "r²SCAN+rVV10", "starting_structure": "a calculated one, made by putting other elements into a structure from the Materials Project or the Crystallography Open Database and relaxing it with the learned potential PET-OMat"}, "ground_state": {"method": "r²SCAN+rVV10", "program": "dft", "energy_above_hull_meV_per_atom": 34, "magnetic_order": "none"}, "notes_on_the_results": {"notes": ["Where the asymmetry is near 1, Vzz's sign and axis say little."]}, "run_times": {"this_property": ["r²SCAN+rVV10 single point with electric field gradients (12 atoms, 135 k-points): 17 s on 16 vCPUs (Intel Xeon)."]}}